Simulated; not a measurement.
{"formula": "V2CuAu", "space_group": "P4mm", "property": "optical response and colour of a metal", "method": {"name": "r²SCAN", "program": "dft", "known_error": "In our tests on 21 metals, its reflectance near 633 nm missed the measured one by 4 percentage points in the median, but by 19 to 28 in copper, TiN and AuAl₂, and in an earlier test by 38 in VN."}, "notes": ["The spectrum is that of independent particles, without local fields or spin–orbit coupling. The free electrons' damping isn't calculated, but taken as 0.1 eV. The transitions between bands are smeared by 0.1 eV, and their lifetimes, which would smooth peaks and dips, are left out.", "A reflectance is a flat surface's at normal incidence, and the colour is that of its mirror reflection in daylight. They and ε are means over polarisations. The film is free-standing and has that mean ε, and the sunlight is AM1.5G. The sphere is far smaller than the wavelength, and a value for a range is a mean over photon energy.", "r²SCAN puts the filled d bands of Cu and Au too high, so any transitions from them begin too low, in a true metal by some tenths of an eV. These are the figures of the magnetic order that is given, and can change much with that order. The plasma energy and colour can be far off if the moments are false.", "The lowest plasmon is taken as the first energy at which ε₁ rises through zero with an ε₂ under 2, or under 5 if that zero is sharp. The strongest peak of energy loss can lie far higher. Over 8 eV ε₁ often grazes zero, so the plasmon can be many eV wide, and another zero could have counted. Its energy hasn't been tested against measurement.", "The remaining notes are on the crystal's structure and ground state.", "r²SCAN can give a metal moments that are too large, or that the real one lacks, and can choose the wrong order."], "structure": {"cell": {"a": 3.144, "c": 5.805}, "sites": [["V", "1a", 0, 0, 0], ["V", "1b", 0.5, 0.5, 0.2561], ["Cu", "1a", 0, 0, 0.4786], ["Au", "1b", 0.5, 0.5, 0.7366]], "relaxed_in": "r²SCAN", "starting_structure": "a calculated one from the Alexandria database"}, "values": {"unscreened_plasma_energy_of_free_electrons_eV": 1.58, "least_unscreened_plasma_energy_over_polarisations_eV": 1.33, "polarisation_of_plasmon_and_onset": "across c", "lowest_plasmon_eV": 12.48, "interband_onset_eV": null, "reflectance_percent": {"450 nm": 59, "550 nm": 59, "633 nm": 60, "650 nm": 60}, "permittivity_at_633_nm": {"ε1": 7.3, "ε2": 35}, "interband_ε2": {"0.5 eV": 40, "0.75 eV": 39, "1 eV": 31, "1.25 eV": 24, "1.5 eV": 30, "2 eV": 33, "3 eV": 20, "5 eV": 10}, "colour_CIELAB": {"L*": 81, "a*": 0, "b*": 0, "C*": 0}, "sunlight_absorbed_by_an_opaque_piece_percent": 42, "daylight_through_a_10_nm_film_percent": 14, "width_of_hyperbolic_range_eV": 0.0, "absorption_of_a_small_sphere_in_water_um2_per_um3": {"400 to 700 nm": 9.9, "700 to 1350 nm": 2.8}, "mean_interband_ε2_from_800_to_2500_nm": 32}, "ground_state": {"method": "r²SCAN", "program": "dft", "energy_above_hull_meV_per_atom": 77, "magnetic_order": "ferrimagnetic"}, "notes_on_the_results": {"notes": ["The free electrons' plasma energy is 1.58 eV (1.7 across c and 1.3 along c). The plasmon is given for light polarised across c, where the crystal conducts best. That polarisation's ε₁ first rises through zero at 0.14 eV, but with an ε₂ of 96 that is too damped to count as a plasmon. The lowest zero that is sharp, or has little loss, is the plasmon at 12.48 eV.", "Up to 8 eV, the mean ε₂ of the transitions between bands has local peaks of 43 at 0.6 eV and 37 at 1.8 eV. For light polarised across c, the ε₂ of the transitions between bands is already over 1 at 0.3 eV, the lowest energy that is looked at, so no onset is given. A clear window, in which it stays under 1 just above the plasmon, is looked for only where the plasmon lies under 5 eV.", "At 633 nm, depending on the polarisation, it reflects 61% across c and 58% along c, a contrast of 3 points.", "The absorption of a small sphere of it in water has no strong, clear peak between 0.5 and 5 eV, but rises to 52 μm² per μm³ by 5 eV. The sphere's plasmon needs ε₁ near −3.5 and a small ε₂.", "From 2.38 eV to 2.54 eV, ε₁ is negative for one polarisation and positive for another. But to count as hyperbolic it has to be larger in size than ε₂ in both, and no such range is 0.05 eV wide. Within that stretch it comes nearest at 2.49 eV, where ε is −2.1 + 26i across c and 2.5 + 34i along c.", "The remaining notes are on the crystal's structure and ground state.", "Spin–orbit coupling takes the ground state's density of states at the Fermi level from 0.15 to 0.21 per eV per atom."]}, "run_times": {"this_property": ["r²SCAN single point with independent-particle optics (4 atoms, 3,600 k-points, 1,800-point k-mesh for the optics, 62 bands, k·p interpolation between the k-points, spin-polarised): 83 s on 4 vCPUs (AMD EPYC)."]}}